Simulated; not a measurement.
{"formula": "Mg4NF5", "space_group": "C2/m", "property": "Bader charges", "method": {"name": "r²SCAN, with Bader's analysis of the density", "program": "our DFT code", "known_error": "In our tests on over 100 crystals, our DFT code's and VASP's mean charges of an element differed by 0.01 e in the median, and by about 0.3 e at most, in perchlorates, where our DFT code's match a calculation with all the electrons."}, "notes": ["A Bader charge is not an oxidation state: in a salt it's usually smaller, and in an alloy it also counts how the atoms share the space.", "Our own script averages the atoms' charges, and gives any maximum of the density on a bond between two like atoms of a non-metal or metalloid to those atoms.", "The remaining notes are on the crystal's structure and ground state.", "The gap of a halide in r²SCAN is typically 25 to 35% too narrow, by our tests."], "values": {"mean_charges_e": {"Mg": 1.76, "N": -2.41, "F": -0.92}, "mean_basin_volumes_Å3": {"Mg": 4.7, "N": 17.2, "F": 15.2}}, "structure": {"cell": {"a": 12.768, "b": 3.092, "c": 5.915, "beta": 106.16}, "sites": [["Mg", "4i", 0.1694, 0, 0.1277], ["Mg", "4i", 0.4976, 0, 0.2349], ["N", "2a", 0, 0, 0], ["F", "2c", 0, 0, 0.5], ["F", "4i", 0.3259, 0, 0.1243], ["F", "4i", 0.3325, 0, 0.668]], "relaxed_in": "r²SCAN", "starting_structure": "a calculated one from the Alexandria database"}, "ground_state": {"method": "r²SCAN", "program": "our DFT code", "energy_above_hull_meV_per_atom": 93, "magnetic_order": "none"}, "run_times": {"this_property": ["Our DFT code, r²SCAN single point with Bader charges (10 atoms, 405 k-points): 11 s on 4 vCPUs (AMD EPYC)."]}}